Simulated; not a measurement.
{"material": "amorphous Y₂O₃", "defect": "interstitial Al", "method": "These results are calculated by density functional theory, in the hybrid HSE06 unless a key names another functional. The film is modelled by 6 periodic cells, with no surface, which were chosen from 12 for a low energy and a wide gap. First the learned potential PET-MAD-S 1.6 quenched them from the melt at about 600 K/ps, with springs to keep hot anions from pairing. r²SCAN then aged each by keeping whichever of over 100 local disturbances lowered it, and r²SCAN+rVV10 relaxed it to zero stress. Plain r²SCAN then relaxed its atoms once more. Each site is a random hollow of a cell. The film only relaxes about the defect, and isn't melted or annealed with it, so an impurity that was there during growth may be bonded otherwise. The search can move the defect by a bond or more, and to another place at each charge. Our plane-wave PAW DFT code relaxed each charge at fixed volume and spin, first in r²SCAN (500 eV) from distorted starts and from the neighbouring charges' structures, and then in HSE06 (450 eV) from the best of those, at the k-point (¼, ¼, ¼), with Γ too for the band edges. Spin–orbit coupling and zero-point motion are left out. Charged cells have Kumagai and Oba's correction, and vertical levels that of Gake et al., both in our own code, with the film's dielectric constants from perturbation theory in r²SCAN, at Γ in one to three of its cells.", "known_error": "In our tests, mostly on vacancies, H and main-group guests in oxides and nitrides, a site's thermodynamic level in HSE06 moved by 0.05 eV in VASP at the same structures (root mean square), by 0.2 in a cell four times as large, and by 0.2 with 60% more starts, which moved a mean of six sites by 0.1. Most hardly moved, and a few by 1 eV or more. Those starts moved HSE06's vertical levels by 0.4 eV, and formation energies in both HSE06 and r²SCAN by 0.2, apart from two sites in Si₃N₄. Where we compared them, HSE06's gaps of such cells lay from about 1.5 eV under measured ones (SiO₂ and AlN) to about 1 over (Nb₂O₅), so whether a level near an edge is in a real film's gap isn't settled.", "check_against_measurements": "In HSE06, eleven vertical levels in amorphous oxides were 0.9 eV from measured absorption, photoemission and detrapping energies (root mean square), which misses our bar of 0.6, though an absorption also has the attraction that these leave out. The error in a change was 1.2 eV, against 2.1 for predicting none. HSE06's thermodynamic levels in two silicate glasses failed against redox potentials in melts: under 80% of pairs were in order, and changes were worse than predicting none. A melt compensates each charge and these cells don't, and the errors follow the defect's charge, by about 1 eV for each unit.", "definitions": "A level is the Fermi level at which two relaxed charges are equal in energy, whatever barrier lies between them. A vertical level keeps the atoms of its first charge, and has no attraction between electron and hole. Each method's edges are its own highest filled and lowest empty levels of the same cell with nothing added. They can be tail states, and they and the film's own traps can lie on the miscoordinated atoms that a fast quench leaves. U is the level at which a charge gains an electron less that at which it loses one. It is given only at sites where every carrier is on or beside the defect, and the spin on the Al changes in both steps with no bond between anions made or broken, so its mean needn't be the difference of the mean levels. A carrier counts as spread if under about half of it lies in a sphere of 15 atoms' volume. So small a cell can't hold a shallow, hydrogen-like state. A state with no unpaired electron is spin-restricted. Each method has its own state of each charge, which is the lowest that it found, except that one with a spread carrier has to be 0.7 eV lower to count, and one with a carrier trapped elsewhere 0.5 eV. Charges that weren't tried can be lower, as the film itself can trap further carriers. A bond is any contact within 0.45 Å of the covalent radii's sum that no third atom bridges at over 80°. Formation energies have the Fermi level at the method's own valence edge, and exchange atoms with fcc Al. They leave out what the glass itself gained, where undoing the defect shows a gain. If the Al held all the change, its formal valence would be the charge. An atom's spin or share is that in its Voronoi cell.", "charges_tried": ["+3", "+2", "+1"], "site": "5 of 6", "place_angstrom": [6.01, 0.93, 1.71], "the_host_cells_atoms_by_number_of_bonds_in_r2scan": {"O": {"3": 5, "4": 52, "5": 5, "6": 1}, "Y": {"5": 7, "6": 26, "7": 9}}, "structure_before_relaxing_made_from_the_r2scan_host": {"lattice_angstrom": [[11.606, -0.071, -0.115], [-0.07, 11.748, 0.019], [-0.113, 0.019, 11.492]], "positions_angstrom": {"O1": [10.02, 11.46, 0.29], "O2": [5.83, 6.68, 4.53], "O3": [5.12, 6.99, 0.14], "O4": [5.86, 2.16, 5.34], "O5": [7.75, 8.79, 0.05], "O6": [5.95, 8.96, 6.65], "O7": [10.16, 11.5, 8.87], "O8": [7.33, 9.49, 8.81], "O9": [3.07, 3.75, 8.38], "O10": [5.1, 6.6, 9.06], "O11": [9.35, 2.87, 2.49], "O12": [8.07, 8.99, 4.51], "O13": [7.64, 5.45, 11.16], "O14": [9.3, 3.18, 8.11], "O15": [1.24, 4.76, 2.59], "O16": [7.51, 0.63, 9.1], "O17": [7.93, 6.79, 2.24], "O18": [1.16, 11.25, 11.47], "O19": [6.03, 9.17, 2.44], "O20": [0.23, 3.73, 6.17], "O21": [3.71, 4.1, 11.32], "O22": [0.75, 6.33, 7.71], "O23": [4.55, 1.02, 8.85], "O24": [3.56, 6.6, 2.32], "O25": [1.36, 7.39, 4.32], "O26": [1.28, 2.33, 0.4], "O27": [5.48, 4.69, 6.63], "O28": [10.47, 6.17, 4.54], "O29": [8.05, 6.95, 6.63], "O30": [3.5, 7.1, 6.79], "O31": [1.9, 6.81, 10.3], "O32": [2.93, 2.12, 5.91], "O33": [4.46, 9.83, 8.83], "O34": [0.55, 2.98, 9.22], "O35": [1.55, 0.53, 8.9], "O36": [5.76, 4.65, 2.21], "O37": [11.71, 2.28, 3.41], "O38": [7.71, 11.38, 6.36], "O39": [3.32, 11.13, 2.91], "O40": [9.93, 2.49, 11.21], "O41": [8.01, 4.54, 4.17], "O42": [1.34, 8.44, 1.75], "O43": [7.36, 2.76, 0.34], "O44": [10.38, 8.77, 10.64], "O45": [3.64, 4.59, 4.29], "O46": [10.52, 8.72, 7.36], "O47": [6.99, 11.58, 0.38], "O48": [9.33, 1.84, 5.33], "O49": [1.23, 9.65, 5.9], "O50": [4.47, 11.13, 6.07], "O51": [4.02, 9.57, 11.51], "O52": [10.23, 5.37, 1.35], "O53": [5.89, 11.7, 3.49], "O54": [3.1, 2.28, 2.96], "O55": [11.45, 0.51, 6.31], "O56": [3.75, 8.88, 4.64], "O57": [10.14, 8.36, 1.98], "O58": [1.7, 9.36, 8.74], "O59": [6.21, 3.4, 9.33], "O60": [-1.37, 5.92, 9.82], "O61": [0.49, 11.15, 2.89], "O62": [3.98, 0.79, 0.1], "O63": [8.89, 11.62, 3.09], "Y64": [11.05, 4.48, 8.16], "Y65": [1.29, 2.04, 7.31], "Y66": [5.9, 6.76, 6.98], "Y67": [10.87, 0.44, 4.15], "Y68": [3.0, 7.7, 0.5], "Y69": [3.5, 4.34, 1.99], "Y70": [5.75, 9.66, 4.62], "Y71": [9.14, 1.1, 7.5], "Y72": [5.92, 11.11, 7.82], "Y73": [2.93, 10.94, 10.0], "Y74": [8.73, 1.19, 1.16], "Y75": [2.66, 2.59, 10.25], "Y76": [5.09, 10.95, 1.5], "Y77": [8.31, 9.07, 6.86], "Y78": [11.31, 3.44, 1.38], "Y79": [1.81, 3.44, 4.46], "Y80": [5.71, 8.55, 10.22], "Y81": [5.97, 1.46, 10.52], "Y82": [1.9, 9.57, 3.72], "Y83": [8.55, 10.51, 10.28], "Y84": [10.03, 3.69, 4.56], "Y85": [9.22, 7.06, 0.11], "Y86": [4.16, 0.9, 4.5], "Y87": [3.44, 6.72, 4.57], "Y88": [11.41, 0.99, 10.36], "Y89": [11.44, 9.84, 0.88], "Y90": [5.53, 5.09, 10.64], "Y91": [0.03, 6.72, 2.7], "Y92": [8.31, 6.74, 4.47], "Y93": [8.25, 9.46, 2.32], "Y94": [2.88, 5.96, 8.52], "Y95": [5.84, 4.29, 4.56], "Y96": [0.21, 10.6, 7.73], "Y97": [4.86, 2.85, 7.46], "Y98": [8.44, 3.7, 10.05], "Y99": [0.1, 7.53, 6.05], "Y100": [5.78, 7.0, 2.2], "Y101": [7.98, 4.49, 1.81], "Y102": [2.11, 0.73, 1.7], "Y103": [7.55, 0.89, 4.58], "Y104": [3.33, 9.3, 6.91], "Y105": [0.04, 7.68, 9.42], "Al106": [6.01, 0.93, 1.71]}}, "gap_in_hse06_ev": 5.01, "gap_in_r2scan_ev": 3.98, "levels": [{"charges": "+3/+2", "above_valence_edge_in_hse06_ev": 4.41, "below_conduction_edge_in_hse06_ev": 0.6, "above_valence_edge_in_r2scan_ev": 3.5}, {"charges": "+2/+1", "above_valence_edge_in_hse06_ev": 3.51, "below_conduction_edge_in_hse06_ev": 1.5, "above_valence_edge_in_r2scan_ev": 2.78}, {"charges": "+3/+1", "above_valence_edge_in_hse06_ev": 3.96, "below_conduction_edge_in_hse06_ev": 1.05, "above_valence_edge_in_r2scan_ev": 3.14}], "vertical_levels": [{"from_charge": "+2", "to_charge": "+3", "above_valence_edge_in_hse06_ev": 2.64, "below_conduction_edge_in_hse06_ev": 2.37}, {"from_charge": "+1", "to_charge": "+2", "above_valence_edge_in_hse06_ev": 1.85, "below_conduction_edge_in_hse06_ev": 3.16}], "u_by_charge_in_hse06_ev": {"+2": -0.9}, "states_in_hse06": [{"charge": "+3", "unpaired_electrons": 0, "lowest_of_the_charges_tried_at_fermi_levels": "below 3.96 eV", "formation_energy_in_r2scan_ev": -8.63, "correction_included_in_hse06_ev": 1.12, "bonds_of_the_added_Al": "O at 1.80, O at 1.80, O at 1.81, O at 1.82 Å", "other_minima": [{"uncorrected_energy_over_this_in_hse06_ev": 0.1, "unpaired_electrons": 0}], "unpaired_electrons_tried_in_either_method": [0], "starts": {"HSE06": 2, "r²SCAN": 13}, "largest_force_ev_per_angstrom": 0.027, "relaxed_positions_of_atoms_that_moved_over_0.15_angstrom": {"O8": [7.34, 9.68, 8.83], "O9": [4.13, 4.17, 8.98], "O10": [5.39, 6.78, 9.06], "O13": [7.7, 5.32, 11.27], "O14": [10.11, 2.81, 8.38], "O16": [7.12, 1.12, 8.38], "O20": [0.17, 3.69, 5.88], "O21": [4.12, 3.7, 11.66], "O22": [0.79, 6.5, 7.59], "O23": [4.36, 1.29, 9.11], "O24": [3.56, 6.82, 2.35], "O26": [1.27, 2.42, 0.14], "O27": [5.8, 4.64, 6.63], "O32": [2.53, 1.89, 5.56], "O34": [1.53, 3.77, 8.53], "O35": [1.42, 0.78, 8.94], "O37": [12.13, 2.03, 2.97], "O38": [7.77, 11.27, 6.23], "O40": [9.74, 2.5, 11.27], "O43": [6.74, 2.38, 1.09], "O47": [7.19, 11.52, 0.08], "O54": [3.74, 2.42, 2.64], "O55": [11.29, 0.43, 6.23], "O58": [1.65, 9.52, 8.84], "O59": [6.76, 3.42, 9.56], "O60": [-1.31, 5.76, 9.59], "O62": [4.41, 1.0, 0.39], "Y64": [11.29, 4.57, 7.83], "Y65": [1.12, 1.98, 7.13], "Y69": [3.39, 4.72, 1.99], "Y75": [2.85, 2.7, 10.04], "Y81": [6.17, 1.41, 10.42], "Y83": [8.71, 10.24, 10.37], "Y84": [9.88, 3.78, 4.48], "Y85": [9.16, 7.04, 0.27], "Y90": [5.57, 5.12, 10.48], "Y97": [5.56, 2.88, 7.73], "Y98": [8.88, 3.98, 9.92], "Y99": [0.01, 7.64, 5.97], "Y102": [2.01, 0.86, 1.75], "Al106": [4.95, 2.49, 1.31]}}, {"charge": "+2", "unpaired_electrons": 1, "carriers": "on or beside the defect", "formation_energy_in_r2scan_ev": -5.13, "correction_included_in_hse06_ev": 0.6, "bonds_of_the_added_Al": "O at 1.81, O at 1.85, O at 1.85, O at 1.85 Å", "atoms_with_most_spin": [{"atom": "Al106", "spin": 0.24}, {"atom": "Y103", "spin": 0.14, "from_the_added_atom_angstrom": 4.2, "bonds": "O at 2.16, O at 2.19, O at 2.21, O at 2.27, O at 2.31 Å"}, {"atom": "O43", "spin": 0.11, "from_the_added_atom_angstrom": 1.8, "bonds": "Al at 1.81, Y at 2.28, Y at 2.32, Y at 2.44 Å"}], "other_minima": [{"uncorrected_energy_over_this_in_hse06_ev": -0.47, "unpaired_electrons": 1, "carriers": "some trapped elsewhere in the film"}], "unpaired_electrons_tried_in_either_method": [1], "starts": {"HSE06": 2, "r²SCAN": 26}, "largest_force_ev_per_angstrom": 0.035, "relaxed_positions_of_atoms_that_moved_over_0.15_angstrom": {"O3": [5.02, 6.82, 0.09], "O4": [5.85, 2.1, 5.54], "O9": [4.16, 4.12, 9.06], "O10": [5.33, 6.69, 9.03], "O11": [9.63, 2.88, 2.65], "O13": [7.75, 5.33, 11.21], "O14": [10.28, 2.67, 8.52], "O20": [0.18, 3.67, 5.93], "O21": [4.3, 3.56, 11.68], "O22": [0.83, 6.45, 7.62], "O23": [4.61, 1.27, 8.9], "O26": [1.35, 2.48, 0.15], "O32": [2.58, 1.93, 5.6], "O34": [1.63, 3.71, 8.55], "O35": [1.55, 0.78, 9.0], "O37": [12.29, 1.99, 2.94], "O40": [9.83, 2.52, 11.37], "O43": [6.98, 2.63, 0.74], "O45": [3.55, 4.61, 4.16], "O48": [9.22, 1.98, 5.48], "O53": [5.91, 11.54, 3.61], "O54": [3.92, 2.4, 2.59], "O55": [11.32, 0.41, 6.27], "O58": [1.62, 9.43, 8.9], "O59": [6.89, 3.34, 9.28], "O60": [-1.28, 5.7, 9.58], "O61": [0.36, 10.99, 2.98], "Y64": [11.39, 4.51, 7.92], "Y65": [1.18, 1.93, 7.18], "Y67": [10.95, 0.55, 4.03], "Y69": [3.34, 4.64, 1.92], "Y71": [9.24, 0.97, 7.52], "Y75": [2.96, 2.57, 10.09], "Y81": [6.16, 1.38, 10.47], "Y84": [9.84, 3.81, 4.62], "Y85": [9.15, 7.13, 0.23], "Y90": [5.65, 5.03, 10.48], "Y95": [5.75, 4.15, 4.49], "Y97": [5.44, 2.97, 7.66], "Y98": [8.93, 3.93, 9.96], "Y102": [2.17, 0.89, 1.65], "Al106": [5.4, 2.87, 1.59]}}, {"charge": "+1", "unpaired_electrons": 0, "carriers": "on or beside the defect", "lowest_of_the_charges_tried_at_fermi_levels": "above 3.96 eV", "formation_energy_in_r2scan_ev": -2.35, "correction_included_in_hse06_ev": 0.22, "bonds_of_the_added_Al": "O at 1.82, O at 1.84, O at 1.90 Å", "other_minima": [{"uncorrected_energy_over_this_in_hse06_ev": 0.09, "unpaired_electrons": 0}], "unpaired_electrons_tried_in_either_method": [0, 2], "starts": {"HSE06": 2, "r²SCAN": 33}, "largest_force_ev_per_angstrom": 0.012, "relaxed_positions_of_atoms_that_moved_over_0.15_angstrom": {"O3": [5.03, 6.86, 0.08], "O4": [5.88, 2.14, 5.5], "O9": [3.71, 4.19, 9.08], "O10": [5.2, 6.73, 9.02], "O14": [9.56, 3.05, 8.18], "O16": [7.45, 0.54, 8.98], "O21": [4.38, 3.44, 11.77], "O23": [4.4, 1.31, 8.97], "O32": [2.98, 2.23, 6.04], "O34": [0.95, 2.95, 9.1], "O35": [1.5, 0.35, 8.85], "O43": [7.24, 2.83, 0.46], "O53": [5.88, 11.51, 3.64], "O54": [2.95, 2.28, 3.05], "O55": [11.38, 0.36, 6.28], "O58": [1.68, 9.21, 8.77], "O59": [6.52, 3.39, 9.25], "O60": [-1.37, 5.74, 9.75], "O62": [3.91, 0.64, 0.11], "Y64": [11.28, 4.36, 8.13], "Y65": [1.27, 1.8, 7.25], "Y69": [3.33, 4.39, 2.05], "Y75": [2.89, 2.51, 10.3], "Y81": [6.08, 1.46, 10.37], "Y90": [5.54, 5.03, 10.46], "Y94": [2.95, 6.18, 8.63], "Y97": [4.95, 2.96, 7.52], "Y98": [8.66, 3.9, 9.98], "Y101": [8.18, 4.6, 1.83], "Al106": [5.78, 2.86, 1.55]}}]}